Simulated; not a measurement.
{"formula": "YIr2Al2", "space_group": "I4/mmm", "property": "electric field gradients and quadrupole couplings", "method": {"name": "r²SCAN", "program": "dft", "known_error": "These runs use's own PAW data, which differ from the ground state's."}, "notes": ["The gradients are for atoms at rest. Vzz is the tensor's principal value of largest size. A coupling is the size of eQVzz/h, for the isotope's tabulated quadrupole moment Q (Stone, IAEA, INDC(NDS)-0833, 2021).", "Spin–orbit coupling is left out, which can move the gradients at and beside Ir. In our tests it moved some heavy elements' by next to nothing, and Bi's in Bi₂Se₃ by over half."], "caution": "Some of these results are doubtful; see the notes after them.", "values": {"sites": {"Y": {"Vzz_1e21_V_per_m2": 9.13, "asymmetry": 0.0}, "Ir": {"Vzz_1e21_V_per_m2": -26.1, "asymmetry": 0.0, "Vzz_axis": "along c (towards a neighbouring Ir)", "isotope": "191Ir", "quadrupole_coupling_size_MHz": 515, "highest_NQR_line_MHz": 258}, "Al": {"Vzz_1e21_V_per_m2": -0.25, "asymmetry": 0.0, "isotope": "27Al", "quadrupole_coupling_size_MHz": 0.903, "highest_NQR_line_MHz": 0.271}}}, "structure": {"cell": {"a": 3.935, "c": 11.511}, "sites": [["Y", "2a", 0, 0, 0], ["Ir", "4e", 0, 0, 0.3856], ["Al", "4d", 0, 0.5, 0.25]], "relaxed_in": "r²SCAN", "starting_structure": "a calculated one from the Open Quantum Materials Database"}, "ground_state": {"method": "r²SCAN", "program": "dft", "energy_above_hull_meV_per_atom": 72, "magnetic_order": "none"}, "notes_on_the_results": {"notes": ["By Löwdin's projections in the DFT code, Ir's d orbitals hold 8.26 electrons, and dxy + dx²−y² − (dxz + dyz)/2 − dz² is +0.10, with z along the axis of Vzz. These counts move charge from anions to cations, so they compare only between sites with like neighbours, and to about 0.03 electron. A positive imbalance makes Vzz more positive, but uneven p orbitals, which aren't counted, often outweigh it.", "The gradient at Ir is less sure than the known error says.", "At Y and Al, a coarser mesh of k-points may change the gradient by up to a quarter, or by 0.04 × 10²¹ V/m² where it is small."]}, "run_times": {"this_property": ["r²SCAN single point with electric field gradients (5 atoms, 4,608 k-points): 61 s on 4 vCPUs (Intel Xeon).", "r²SCAN single point with electric field gradients on a coarser k-mesh as a check (5 atoms, 2,048 k-points): 16 s on 4 vCPUs (Intel Xeon).", "r²SCAN single point (5 atoms, 972 k-points): 9 s on 4 vCPUs (Intel Xeon).", "Together these used 5.7 vCPU-minutes."]}}